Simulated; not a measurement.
{"formula": "Ca2LaAg", "space_group": "P4mm", "property": "a calculation that gave no result", "of": {"calculation": "magnetocrystalline anisotropy", "settings": {"functional": "r2SCAN", "self-consistent": false}}, "method": {"name": "magnetocrystalline anisotropy, for the crystal as relaxed in r²SCAN", "program": "dft"}, "notes": ["The remaining notes are on the crystal's structure and ground state.", "r²SCAN can give a metal moments that are too large, or that the real one lacks, and can choose the wrong order."], "caution": "The crystal's structure or ground state is in some doubt; see the notes after the results.", "structure": {"cell": {"a": 3.779, "c": 9.587}, "sites": [["Ca", "1a", 0, 0, 0], ["Ca", "1b", 0.5, 0.5, 0.3156], ["La", "1a", 0, 0, 0.6183], ["Ag", "1b", 0.5, 0.5, 0.8171]], "relaxed_in": "r²SCAN", "starting_structure": "a calculated one from the Alexandria database"}, "ground_state": {"method": "r²SCAN", "program": "dft", "energy_above_hull_meV_per_atom": 55, "magnetic_order": "ferromagnetic", "kind_of_order_is_decided_in_this_method": false}, "notes_on_the_results": {"notes": ["The anisotropy is not settled, since the spins' response to spin–orbit coupling could not be solved.", "The remaining notes are on the crystal's structure and ground state.", "In its magnetic order, a distortion shifts atoms by up to 0.06 Å, which is averaged out in the structure that is given."]}, "run_times": {"this_calculation": ["r²SCAN single point with force-theorem magnetic anisotropy, stopped by an error (8 atoms, 150 k-points, spin-polarised): 4.3 min on 16 vCPUs (AMD EPYC)."]}}